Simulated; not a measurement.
{"formula": "LaCu2Al", "space_group": "R-3m", "property": "relaxed structure and formation energy", "method": {"name": "r²SCAN", "program": "dft", "known_error": "On alloys and other crystals with few anions or none in our tests, it missed measured formation enthalpies by 0.05 eV per atom and volumes by 1.5% on average. Its competing phases and elements may have used any of our builds. Put on one zero, their energies agreed within 0.13 meV per atom in nine of ten, but about one magnetic run in fifty ended in another state."}, "notes": ["A learned potential took the relaxation's first steps, and DFT finished it. No distortion of lower symmetry was looked for, except any that an order of spins or orbitals brings, so the crystal may be unstable against one.", "The hull is built from a list of measured and predicted phases of these elements, in the same method. Most of those were relaxed by a learned potential and then loosely by DFT, which in a few left the potential's cell as it was.", "In our tests the cohesive energies of 22 transition metals missed by 0.4 eV per atom on average, and a compound carries its elements' errors in proportion.", "The states at the Fermi level are averaged over about 0.1 eV.", "The formation energy is relative to double hcp La, fcc Cu and fcc Al."], "values": {"formation_energy_eV_per_atom": -0.341, "energy_above_hull_meV_per_atom": 6, "cohesive_energy_eV_per_atom": 4.17, "band_gap_eV": 0.0, "states_at_fermi_level_per_eV_per_atom": 0.67, "unenhanced_sommerfeld_coefficient_mJ_per_K2_per_mol_of_atoms": 1.57, "density_g_per_cm3": 6.13, "volume_Å3_per_atom": 19.84, "magnetic_order": "none", "dimensions_of_bonding": 3, "is_polar": false, "nearest_neighbours_Å": {"Cu–Al": 2.5, "La–Cu": 2.96}, "neighbours": {"La": "8 Cu (2 at 2.96 and 6 at 3.22 Å) and 6 Al at 3.52 Å", "Cu": "3 Al at 2.50 Å, 3 Cu at 2.62 Å and 4 La (1 at 2.96 and 3 at 3.22 Å)", "Al": "6 Cu at 2.50 Å and 6 La at 3.52 Å [icosahedron]"}, "lowest_mixture_of_other_formulas": [{"formula": "La2Cu5Al5", "space_group": "Pmmm", "share_of_atoms": 0.5, "formation_energy_eV_per_atom": -0.451, "structure_is_from": "Alexandria"}, {"formula": "LaCu2", "space_group": "P6/mmm", "share_of_atoms": 0.375, "formation_energy_eV_per_atom": -0.195, "structure_is_from": "the Materials Project"}, {"formula": "LaCuAl", "space_group": "Pnma", "share_of_atoms": 0.125, "formation_energy_eV_per_atom": -0.386, "structure_is_by_analogy": true}], "energy_above_that_mixture_meV_per_atom": 6}, "structure": {"cell": {"a": 4.267, "c": 15.102}, "sites": [["La", "3a", 0, 0, 0], ["Cu", "6c", 0, 0, 0.1959], ["Al", "3b", 0, 0, 0.5]], "relaxed_in": "r²SCAN", "before_relaxation": {"source": "a calculated one from the Alexandria database", "space_group": "R-3m", "cell": {"a": 4.297, "c": 15.021}, "sites": [["La", "3a", 0, 0, 0], ["Cu", "6c", 0, 0, 0.1982], ["Al", "3b", 0, 0, 0.5]]}}, "notes_on_the_results": {"notes": ["Learned potentials relaxed some other structures of this formula and put them higher, and DFT didn't calculate them. The nearest is in space group Fm-3m, and is estimated to lie about 125 meV per atom higher.", "The relaxed crystal is itself among the listed phases, one from Alexandria.", "No lower state came from starting with parallel or opposed spins. The first, coarse run had moments, which died in the relaxation."]}, "run_times": {"relaxation_and_ground_state": ["The learned potential PET-MAD, first guess at the structure, which DFT may not use (4 atoms): 9 s on 4 vCPUs (AMD EPYC).", "r²SCAN single point, 8 runs: from 5 s (4 atoms, 8×8×8 k-mesh, light settings) to 20 s (8 atoms, 224 k-points, spin-polarised, light settings) on 4 vCPUs (AMD EPYC), summing to 76 s.", "r²SCAN single point (8 atoms, 256 k-points, spin-polarised, light settings): 9 s on 16 vCPUs (AMD EPYC).", "r²SCAN relaxation, 2 runs (4 atoms): 9 s (675 k-points, spin-polarised, 5 steps) and 11 s (3,125 k-points, 4 steps) on 16 vCPUs (AMD EPYC).", "r²SCAN single point with band energies (4 atoms, 675 k-points, bands at 292 k-points): 13 s on 4 vCPUs (AMD EPYC).", "Together these used 14 vCPU-minutes."]}}